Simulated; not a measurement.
{"subject": "A step of wet etching: the Si–N bond of Si(NHSiH₃)₃–NH₂, attacked in water by HF₂⁻, with 3 further water molecules", "context": "The cluster is a free molecule that stands for one site of silicon nitride, with no lattice to hold it. The etchant is met in buffered and dilute HF. Clusters and etchants are crossed systematically, so this needn't be a workable etch, and one step's rate isn't a film's etch rate.", "cluster_smiles": "[SiH3]N[Si:1](N[SiH3])(N[SiH3])[NH2:2]", "etchant_smiles": "[F-:3].F", "numbered_atoms": "1 is the centre, 2 leaves it, and 3 or an atom like it attacks. Protons on N, O, S and halogens are free to move, so the names are of the starting forms.", "total_charge": -1, "method": {"search": "A learned potential (OrbMol-v2), with a correction for the solvent that we fitted to DFT, searched at random for the complexes, intermediates and saddles, with protons passing directly or by way of the other molecules. It kept only paths on which the named etchant breaks the named bond, though a water may bind the centre too, and which leave the cluster's other bonds whole. So an attack by another of the molecules, on another bond or on a capping group may be faster. Most of that search ran on a quicker network that we taught to copy the potential, which then refined the lowest. All structures are closed shells, so no path by way of radicals, or of the solid's own electrons and holes, was searched.", "structures_and_vibrations": "B3LYP-D4 in PySCF, in a C-PCM continuum of water with SMD's radii (but at least 2 Å for metals), then converged the lowest candidates, followed each saddle downhill to both its ends by relaxations in short steps, and gave the vibrations, by differences of its forces. Its basis is def2-SVP on H to F, and def2-TZVP on heavier atoms without the main groups' f functions, with diffuse functions on N, chalcogens and halogens. Every structure, vibration and energy here is from DFT or beyond. ", "energies": "Final energies are single points by PySCF, in the def2-TZVPD basis with density fitting, in SMD's continuum of water at 25 °C, with SMD18's radii for Br and I and at least 2 Å for each metal. Elements past Kr have def2's scalar-relativistic core potentials, and there is no other relativity, no spin–orbit coupling and no counterpoise correction. The second continuum is C-PCM, with 1.2 times the van der Waals radii (1.32 Å for H, and at least 2.4 Å for metals) and no surface tensions. The values in a vacuum are on the same structures. There most ions with two or more negative charges don't bind their last electrons, which only the basis holds in. CCSD(T) is a composite estimate of its basis limit in a vacuum, with ωB97M-V's solvation energy added: Hartree–Fock in quadruple zeta, MP2's correlation extrapolated from triple and quadruple zeta (both by PySCF), and Psi4's DLPNO-CCSD(T) less its local MP2 in triple zeta, with its normal cut-offs, but for a tight one on pairs and looser ones on triples. The bases are jun-cc-pV(n+d)Z for H, B to F and Al to Cl, cc-pwCVnZ for the d block, and aug-cc-pwCVnZ less its highest diffuse shell for the heavier p block, with core potentials from Cu on. The d block's outer cores and the heavier p block's d shells are correlated, and other cores are frozen. On 14 small reactions of ours, the local approximation was 0.014 eV (0.6% of their mean size) from canonical CCSD(T) on average, and at most 0.04 eV (3%), and bound every complex a little too weakly. ωB97M-V was repeated in def2-QZVPPD, as a check of the basis. Psi4 repeated ωB97M-V as a second code, with PCMSolver's IEF-PCM on the same spheres, in the median of five tilings. It began from PySCF's orbitals in a small basis, and took from PySCF SMD's surface tensions and any core potentials' integrals.", "charges_and_bond_orders": "Charges, Wiberg's bond orders (both in intrinsic atomic orbitals) and frontier levels are ωB97M-V's in SMD. Atoms are numbered by their lines in that point's own structure, and angles are in degrees.", "free_energies": "A free energy adds to each method's energy the zero-point and thermal terms of a rigid rotor and harmonic oscillator, with Grimme's free-rotor entropy for soft modes, at 1 mol/L. Each state is the lowest arrangement that was found for it, with no symmetry number or entropy of conformers, so values are for one bond. Changes of conformer and of hydrogen bonds, the moves of protons away from an intermediate's centre or within the reactants' and products' complexes, and a metal's uptake of water are all taken to be fast.", "barriers_and_rates": "The barrier is the largest rise in free energy along the path, from the separate reactants, their complex, or any intermediate that is reached before that rise's top. B3LYP-D4, with estimated thermal terms, judges which minima off the path are so reached. But where such a minimum seemed deep enough to raise the barrier, and its way in lay within about 30 kJ/mol of that top, ωB97M-V at 25 °C settles it for all methods. Every method's barrier is along the path that is lowest by ωB97M-V, which needn't be its own lowest. Rates are Eyring's, with no tunnelling or recrossing. The continuum is that of pure water at 25 °C at every temperature, which is a rough stand-in for a hot or concentrated bath, and its own entropy is counted in the energy. Bringing molecules together costs a gas's entropy here, so a barrier from the separate reactants probably grows too fast with temperature, by roughly 15 kJ/mol in 100 K, and these rates give no reliable activation energy."}, "known_errors": "These calculations missed their check against measurements, in every method. On 31 measured rates of molecules in water, ωB97M-V's barriers are 13 kJ/mol (17%) off on average, which is over a hundredfold in rate. It orders 49 of 53 clearly different pairs of molecules' rates rightly, but its differences are about as far off as the measured ones are large. Against 19 etch rates of Si, Ge and their compounds, each taken as one site's barrier, it's 27 kJ/mol (30%) off, and orders only 16 of 21 clear pairs rightly, so it doesn't predict selectivities. Its 22 activation energies are 30 kJ/mol (51%) too low on average. No molecule tested an oxidation, fluoride's attack on Si, or any bond of Si or Ge but Si–O, and nothing tested HfO₂, ZrO₂, a low-k film or any III–V compound but AlN. For Si–N bonds, ωB97M-V's barriers are 38 kJ/mol (40%) too low on average against six etch rates of silicon nitride, and they wrongly make it faster than silica in dilute HF. In our own tests, three new searches in place of the one, with an earlier and less thorough way of following them up, moved 102 barriers by 4 kJ/mol (6%) on average, 13 of them by over 10, and by at most 26. Converging and vibrating the structures again in a triple-zeta basis on every atom moved 21 smaller cases' barriers by 1.2 kJ/mol (1.4%) on average, and by at most 4. The forces leave out the grid's response. Adding it, on a finer grid, moved 34 structures' free energies by 0.3 kJ/mol on average (0.4% of a typical barrier), and by at most 3.", "separate_reactants": {"about": "The zero of every level is the cluster alone at 1 mol/L, and the etchant together with its waters at 1 mol/L, each in the continuum. The etchant's waters are arranged as in a further search, for forms with fewer hydrogen bonds, whose softer vibrations lower the free energy. ", "cluster": {"centre": "Si2", "centre's_charge": 1.76, "centre's_neighbours": [{"atoms": "Si2–N1", "group": "NH₂, which leaves", "length_ang": 1.716, "bond_order": 0.82, "charge": -1.05, "hydrogen_bonds_accepted": 0}, {"atoms": "Si2–N3", "group": "NH(Si)", "length_ang": 1.729, "bond_order": 0.73, "charge": -1.2, "hydrogen_bonds_accepted": 0, "angle_from_the_leaving_atom": 116}, {"atoms": "Si2–N5", "group": "NH(Si)", "length_ang": 1.72, "bond_order": 0.76, "charge": -1.19, "hydrogen_bonds_accepted": 0, "angle_from_the_leaving_atom": 109}, {"atoms": "Si2–N7", "group": "NH(Si)", "length_ang": 1.724, "bond_order": 0.75, "charge": -1.2, "hydrogen_bonds_accepted": 0, "angle_from_the_leaving_atom": 110}], "highest_filled_eV": -9.426, "lowest_empty_eV": 0.859}, "etchant_with_its_waters": {"molecules": "HF₂⁻ + 3 H₂O", "highest_filled_eV": -11.33, "imaginary_modes_counted_as_real_per_cm": ["52i"]}}, "mechanism": "associative: the centre takes a new group, and the bond breaks afterwards", "lowest_path_found": [{"point": "the reactants' complex", "molecules": "Si₄H₁₅N₄⁺ + 2 F⁻ + 3 H₂O", "free_energy_at_25_C_kJ_per_mol": {"ωB97M-V": 27.8, "PBE0-D3(BJ)": 18.7, "r²SCAN-D4": 14.7, "LC-ωPBE-D3(BJ)": 26.0, "CCSD(T)": 36.3, "ωB97M-V in C-PCM": 35.4}, "energy_without_thermal_terms_by_ωB97M-V_kJ_per_mol": -56.2, "centre": "Si3", "centre's_charge": 1.77, "centre's_neighbours": [{"atoms": "Si3–N8", "group": "NH₃, which leaves", "length_ang": 1.812, "bond_order": 0.59, "charge": -0.83, "hydrogen_bonds_accepted": 0}, {"atoms": "Si3–N2", "group": "NH(Si)", "length_ang": 1.706, "bond_order": 0.8, "charge": -1.19, "hydrogen_bonds_accepted": 0, "angle_from_the_leaving_atom": 107}, {"atoms": "Si3–N4", "group": "NH(Si)", "length_ang": 1.699, "bond_order": 0.82, "charge": -1.2, "hydrogen_bonds_accepted": 0, "angle_from_the_leaving_atom": 108}, {"atoms": "Si3–N6", "group": "NH(Si)", "length_ang": 1.698, "bond_order": 0.81, "charge": -1.2, "hydrogen_bonds_accepted": 0, "angle_from_the_leaving_atom": 107}]}, {"point": "saddle 1", "what": "Between the two ends of its descents, Si3–F9 forms.", "unstable_mode_per_cm": "72i", "that_mode_mostly_changes": ["Si3–F9"], "free_energy_at_25_C_kJ_per_mol": {"ωB97M-V": 44.1, "PBE0-D3(BJ)": 49.3, "r²SCAN-D4": 34.3, "LC-ωPBE-D3(BJ)": 50.3, "CCSD(T)": 55.9, "ωB97M-V in C-PCM": 54.9}, "energy_without_thermal_terms_by_ωB97M-V_kJ_per_mol": -49.1, "centre": "Si3", "centre's_charge": 1.75, "centre's_neighbours": [{"atoms": "Si3–N8", "group": "NH₃, which leaves", "length_ang": 1.84, "bond_order": 0.56, "charge": -0.79, "hydrogen_bonds_accepted": 0}, {"atoms": "Si3–N2", "group": "NH(Si)", "length_ang": 1.706, "bond_order": 0.82, "charge": -1.17, "hydrogen_bonds_accepted": 0, "angle_from_the_leaving_atom": 113}, {"atoms": "Si3–N4", "group": "NH(Si)", "length_ang": 1.707, "bond_order": 0.8, "charge": -1.18, "hydrogen_bonds_accepted": 0, "angle_from_the_leaving_atom": 112}, {"atoms": "Si3–N6", "group": "NH(Si)", "length_ang": 1.74, "bond_order": 0.75, "charge": -1.19, "hydrogen_bonds_accepted": 0, "angle_from_the_leaving_atom": 99}, {"atoms": "Si3–F9", "group": "F", "length_ang": 2.403, "bond_order": 0.13, "charge": -0.67, "hydrogen_bonds_accepted": 2, "angle_from_the_leaving_atom": 76}]}, {"point": "intermediate 1", "what": "an adduct", "molecules": "Si₄H₁₅N₄F + F⁻ + 3 H₂O", "free_energy_at_25_C_kJ_per_mol": {"ωB97M-V": -24.8, "PBE0-D3(BJ)": -16.9, "r²SCAN-D4": -33.8, "LC-ωPBE-D3(BJ)": -17.1, "CCSD(T)": -19.7, "ωB97M-V in C-PCM": -13.3}, "energy_without_thermal_terms_by_ωB97M-V_kJ_per_mol": -119.4, "centre": "Si3", "centre's_charge": 1.74, "centre's_neighbours": [{"atoms": "Si3–N8", "group": "NH₃, which leaves", "length_ang": 1.98, "bond_order": 0.45, "charge": -0.77, "hydrogen_bonds_accepted": 0}, {"atoms": "Si3–N2", "group": "NH(Si)", "length_ang": 1.737, "bond_order": 0.75, "charge": -1.18, "hydrogen_bonds_accepted": 0, "angle_from_the_leaving_atom": 90}, {"atoms": "Si3–N4", "group": "NH(Si)", "length_ang": 1.743, "bond_order": 0.75, "charge": -1.18, "hydrogen_bonds_accepted": 0, "angle_from_the_leaving_atom": 91}, {"atoms": "Si3–N6", "group": "NH(Si)", "length_ang": 1.756, "bond_order": 0.71, "charge": -1.17, "hydrogen_bonds_accepted": 1, "angle_from_the_leaving_atom": 90}, {"atoms": "Si3–F9", "group": "F", "length_ang": 1.753, "bond_order": 0.43, "charge": -0.61, "hydrogen_bonds_accepted": 0, "angle_from_the_leaving_atom": 180}], "imaginary_modes_counted_as_real_per_cm": ["29i"]}, {"point": "saddle 2", "what": "Between the two ends of its descents, Si3–N8 breaks.", "unstable_mode_per_cm": "108i", "that_mode_mostly_changes": ["Si3–N8"], "free_energy_at_25_C_kJ_per_mol": {"ωB97M-V": 1.3, "PBE0-D3(BJ)": 12.7, "r²SCAN-D4": -3.9, "LC-ωPBE-D3(BJ)": 14.0, "CCSD(T)": 8.8, "ωB97M-V in C-PCM": 13.8}, "energy_without_thermal_terms_by_ωB97M-V_kJ_per_mol": -79.9, "centre": "Si3", "centre's_charge": 1.81, "centre's_neighbours": [{"atoms": "Si3–N8", "group": "NH₃, which leaves", "length_ang": 2.692, "bond_order": 0.13, "charge": -0.83, "hydrogen_bonds_accepted": 0}, {"atoms": "Si3–N2", "group": "NH(Si)", "length_ang": 1.706, "bond_order": 0.79, "charge": -1.19, "hydrogen_bonds_accepted": 0, "angle_from_the_leaving_atom": 80}, {"atoms": "Si3–N4", "group": "NH(Si)", "length_ang": 1.716, "bond_order": 0.78, "charge": -1.19, "hydrogen_bonds_accepted": 0, "angle_from_the_leaving_atom": 84}, {"atoms": "Si3–N6", "group": "NH(Si)", "length_ang": 1.73, "bond_order": 0.76, "charge": -1.17, "hydrogen_bonds_accepted": 1, "angle_from_the_leaving_atom": 78}, {"atoms": "Si3–F9", "group": "F", "length_ang": 1.667, "bond_order": 0.54, "charge": -0.61, "hydrogen_bonds_accepted": 0, "angle_from_the_leaving_atom": 175}]}, {"point": "the products' complex", "molecules": "Si₄H₁₂N₃F₂⁻ + NH₃ + 3 H₂O", "free_energy_at_25_C_kJ_per_mol": {"ωB97M-V": -44.6, "PBE0-D3(BJ)": -32.8, "r²SCAN-D4": -52.3, "LC-ωPBE-D3(BJ)": -29.4, "CCSD(T)": -39.8, "ωB97M-V in C-PCM": -42.6}, "energy_without_thermal_terms_by_ωB97M-V_kJ_per_mol": -135.8, "centre": "Si3", "centre's_charge": 1.81, "centre's_neighbours": [{"atoms": "Si3–N8", "group": "NH₃, which leaves", "length_ang": 3.928, "bond_order": 0, "charge": -0.83, "hydrogen_bonds_accepted": 1}, {"atoms": "Si3–N2", "group": "NH(Si)", "length_ang": 1.761, "bond_order": 0.69, "charge": -1.16, "hydrogen_bonds_accepted": 1}, {"atoms": "Si3–N4", "group": "NH(Si)", "length_ang": 1.744, "bond_order": 0.73, "charge": -1.18, "hydrogen_bonds_accepted": 0}, {"atoms": "Si3–N6", "group": "NH(Si)", "length_ang": 1.741, "bond_order": 0.74, "charge": -1.18, "hydrogen_bonds_accepted": 0}, {"atoms": "Si3–F9", "group": "F", "length_ang": 1.752, "bond_order": 0.45, "charge": -0.64, "hydrogen_bonds_accepted": 1}, {"atoms": "Si3–F10", "group": "F", "length_ang": 1.772, "bond_order": 0.41, "charge": -0.62, "hydrogen_bonds_accepted": 0}]}], "barrier": {"at_25_C_kJ_per_mol": {"ωB97M-V": 44.1, "PBE0-D3(BJ)": 49.3, "r²SCAN-D4": 34.3, "LC-ωPBE-D3(BJ)": 50.3, "CCSD(T)": 55.9, "ωB97M-V in C-PCM": 54.9}, "range_over_the_methods_kJ_per_mol": 21.6, "that_range_as_percent_of_ωB97M-V's_barrier": 49, "by_ωB97M-V_it_runs": "from the separate reactants to saddle 1", "its_parts_by_ωB97M-V_kJ_per_mol": {"energy_in_a_vacuum": -27.1, "the_continuum": -22.0, "zero_point_energy": 25.8, "thermal_enthalpy": -8.1, "minus_T_times_entropy": 75.5}, "the_same_rise_by_the_structures'_B3LYP-D4_kJ_per_mol": 51.6, "the_same_rise_in_repeats_kJ_per_mol": {"ωB97M-V/def2-QZVPPD": 47.6, "ωB97M-V by Psi4": 43.9}}, "rates": [{"celsius": 25, "barrier_by_ωB97M-V_kJ_per_mol": 44.1, "log10_of_the_rate_per_second_with_1_mol_per_L_of_etchant": {"ωB97M-V": 5.1, "PBE0-D3(BJ)": 4.1, "r²SCAN-D4": 6.8, "LC-ωPBE-D3(BJ)": 4.0, "CCSD(T)": 3.0, "ωB97M-V in C-PCM": 3.2}, "log10_of_the_dilute_rate_constant_from_the_separate_reactants_by_ωB97M-V_L_per_mol_s": 5.1}, {"celsius": 80, "barrier_by_ωB97M-V_kJ_per_mol": 57.4, "log10_of_the_rate_per_second_with_1_mol_per_L_of_etchant": {"ωB97M-V": 4.4, "PBE0-D3(BJ)": 3.6, "r²SCAN-D4": 5.8, "LC-ωPBE-D3(BJ)": 3.5, "CCSD(T)": 2.6, "ωB97M-V in C-PCM": 2.8}}], "net_reaction": {"about": "That bond's reaction with the neutral reagent, between separate molecules in the continuum with no explicit water, each at 1 mol/L but for water, which is pure. Against eight measured equilibria, ωB97M-V's net reactions are 28 kJ/mol (109%) too favourable for the four in which HF replaces a borate's OH, and 6 (47%) off on average for the rest. Against the NBS tables (Wagman et al., J. Phys. Chem. Ref. Data 11, Suppl. 2, 1982), ωB97M-V in SMD hydrates a lone HF 14 kJ/mol (43%) too weakly, and a water 4 kJ/mol (16%) too strongly, which by itself makes the side with HF too high.", "smiles": "F + N[Si](N[SiH3])(N[SiH3])N[SiH3] >> F[Si](N[SiH3])(N[SiH3])N[SiH3] + N", "free_energy_at_25_C_kJ_per_mol": {"ωB97M-V": -90.6, "PBE0-D3(BJ)": -86.0, "r²SCAN-D4": -94.6, "LC-ωPBE-D3(BJ)": -86.3, "CCSD(T)": -90.5, "ωB97M-V in C-PCM": -92.6}, "energy_without_thermal_terms_by_ωB97M-V_kJ_per_mol": -89.8}, "starts_in_the_search": 9897, "series": ["Si–NH₂, with NH₂ or NHSiH₃ on the centre, in which what changes is the number of NHSiH₃ groups on the centre", "Si(NHSiH₃)₃–NH₂ with each etchant"], "structures_ang": {"the separate cluster": ["N -1.683 1.967 0.838", "Si -0.598 0.756 0.290", "N 0.693 1.296 -0.725", "Si 1.184 0.576 -2.216", "N 0.126 0.011 1.661", "Si 1.791 -0.418 1.836", "N -1.451 -0.433 -0.621", "Si -1.485 -2.130 -0.303", "H -1.323 2.717 1.427", "H -2.371 2.342 0.186", "H 1.184 2.150 -0.459", "H 2.419 1.266 -2.667", "H 1.474 -0.873 -2.068", "H 0.166 0.707 -3.294", "H -0.473 -0.176 2.466", "H 2.691 0.764 1.925", "H 2.274 -1.250 0.705", "H 1.926 -1.196 3.094", "H -2.026 -0.116 -1.403", "H -2.265 -2.776 -1.390", "H -2.129 -2.464 0.996", "H -0.123 -2.722 -0.276"], "the reactants' complex": ["Si -2.838 -1.373 -1.217", "N -1.113 -1.339 -1.404", "Si -0.027 -0.285 -0.617", "N 0.647 0.838 -1.699", "Si 0.096 1.192 -3.300", "N -0.774 0.484 0.700", "Si -1.106 2.174 0.865", "N 1.325 -1.295 0.045", "F 3.174 0.269 1.111", "F 0.609 -2.544 2.267", "O 2.096 -0.610 3.391", "O 2.847 2.367 -0.343", "O -1.689 -1.506 2.759", "H -3.258 -1.938 0.091", "H -3.386 -2.225 -2.299", "H -3.412 -0.009 -1.320", "H -0.728 -2.014 -2.067", "H 1.433 1.408 -1.351", "H -1.359 1.488 -3.329", "H 0.843 2.381 -3.778", "H 0.335 0.070 -4.245", "H -1.110 -0.115 1.469", "H -1.821 2.713 -0.320", "H -1.960 2.343 2.067", "H 0.126 2.986 1.042", "H 1.720 -1.936 -0.652", "H 2.118 -0.685 0.407", "H 1.016 -1.875 0.881", "H 2.531 -0.238 2.585", "H 1.540 -1.346 3.038", "H 2.295 2.977 0.167", "H 2.989 1.582 0.264", "H -0.819 -1.968 2.578", "H -2.340 -1.971 2.214"], "saddle 1": ["Si 2.182 1.368 -1.810", "N 0.819 0.300 -1.888", "Si -0.370 -0.059 -0.719", "N -1.213 1.192 0.080", "Si -2.930 1.311 0.234", "N -1.622 -0.927 -1.562", "Si -2.353 -0.577 -3.086", "N 0.168 -1.371 0.453", "F 1.392 0.982 0.540", "F -0.624 -1.129 2.940", "O 3.231 -0.527 1.586", "O 0.474 1.283 3.059", "O 1.794 -2.130 3.426", "H 1.876 2.743 -1.351", "H 2.586 1.508 -3.245", "H 3.392 0.846 -1.131", "H 0.682 -0.143 -2.796", "H -0.658 1.846 0.627", "H -3.545 0.105 0.846", "H -3.208 2.476 1.113", "H -3.613 1.538 -1.066", "H -1.986 -1.762 -1.101", "H -2.087 0.842 -3.425", "H -1.815 -1.415 -4.194", "H -3.818 -0.812 -3.025", "H 1.187 -1.372 0.569", "H -0.228 -1.253 1.442", "H -0.093 -2.311 0.133", "H 2.586 0.096 1.153", "H 3.727 -0.927 0.857", "H 0.013 0.408 3.100", "H 0.858 1.273 2.154", "H 0.874 -1.786 3.305", "H 2.324 -1.614 2.782"], "intermediate 1": ["Si -1.377 -0.199 2.690", "N -0.474 0.552 1.434", "Si 0.704 -0.220 0.418", "N 2.399 -0.181 0.822", "Si 3.230 -1.299 1.835", "N 0.169 -1.074 -1.020", "Si 0.075 -2.794 -1.172", "N 0.897 1.446 -0.636", "F 0.533 -1.701 1.340", "F -1.554 2.263 -1.744", "O -2.667 -0.090 -1.196", "O -0.569 1.113 -3.901", "O -1.796 3.348 0.622", "H -0.544 -0.671 3.828", "H -2.201 -1.357 2.247", "H -2.316 0.826 3.226", "H -0.782 1.499 1.207", "H 2.971 0.583 0.470", "H 4.644 -0.837 1.924", "H 2.700 -1.365 3.223", "H 3.253 -2.690 1.310", "H 0.254 -0.590 -1.914", "H -1.033 -3.379 -0.375", "H -0.199 -3.086 -2.606", "H 1.323 -3.514 -0.805", "H 1.574 1.351 -1.398", "H 0.002 1.755 -1.064", "H 1.227 2.222 -0.054", "H -1.827 -0.563 -1.031", "H -2.348 0.824 -1.398", "H -0.961 1.557 -3.105", "H -0.873 0.196 -3.841", "H -1.763 2.958 -0.292", "H -2.674 3.117 0.960"], "saddle 2": ["Si -1.110 0.501 2.428", "N -0.501 0.127 0.861", "Si 0.539 -1.162 0.451", "N 2.177 -0.993 0.935", "Si 3.216 0.380 0.959", "N 0.186 -2.059 -0.985", "Si -0.409 -3.692 -1.023", "N 1.225 0.597 -1.468", "F 0.048 -2.317 1.547", "F -1.544 1.866 -1.232", "O -2.112 -0.514 -2.245", "O -3.684 2.242 0.213", "O 0.133 3.563 -0.120", "H -2.357 -0.232 2.784", "H -1.413 1.953 2.500", "H -0.097 0.163 3.461", "H -0.826 0.744 0.107", "H 2.574 -1.841 1.342", "H 4.207 0.187 2.049", "H 3.981 0.588 -0.301", "H 2.445 1.622 1.219", "H 0.718 -1.792 -1.813", "H -1.730 -3.778 -0.357", "H -0.557 -4.071 -2.450", "H 0.495 -4.680 -0.376", "H 1.760 0.198 -2.243", "H 0.307 0.864 -1.834", "H 1.683 1.477 -1.227", "H -1.413 -1.052 -1.824", "H -1.941 0.397 -1.897", "H -2.860 2.110 -0.329", "H -3.378 2.676 1.022", "H 0.733 3.003 0.396", "H -0.493 2.923 -0.549"], "the products' complex": ["Si -0.239 -1.302 -1.963", "N -0.269 -0.797 -0.310", "Si -0.370 0.878 0.225", "N 1.057 1.876 0.135", "Si 1.527 2.895 -1.169", "N -1.913 1.509 0.726", "Si -3.141 2.159 -0.286", "N 3.150 -0.858 0.074", "F 0.011 0.417 1.872", "F -0.766 1.347 -1.437", "O -0.127 -3.697 1.913", "O 1.757 -1.663 2.325", "O -2.393 -2.159 1.023", "H 0.055 -2.762 -1.963", "H -1.548 -1.110 -2.635", "H 0.806 -0.653 -2.800", "H 0.260 -1.407 0.312", "H 1.603 1.960 0.990", "H 1.836 2.156 -2.421", "H 0.534 3.947 -1.517", "H 2.775 3.594 -0.752", "H -2.135 1.434 1.716", "H -4.293 2.512 0.591", "H -2.745 3.400 -1.003", "H -3.650 1.210 -1.313", "H 4.137 -0.612 0.169", "H 2.645 0.004 -0.152", "H 3.077 -1.470 -0.741", "H 0.553 -2.994 2.037", "H -0.932 -3.217 1.627", "H 2.321 -1.449 1.522", "H 1.136 -0.908 2.353", "H -2.945 -2.626 0.377", "H -1.773 -1.611 0.478"]}, "run_times": ["search by a learned potential (OrbMol-v2) plus a model of solvation (34 atoms): 1,033 s on 32 vCPUs (AMD EPYC).", "convergence of saddles, with the descents to their ends, by B3LYP-D4 in C-PCM water, in PySCF, 2 runs (34 atoms): 1,008 to 1,038 s each on 16 vCPUs (AMD EPYC).", "relaxation of the lowest candidates by B3LYP-D4 in C-PCM water, in PySCF, 3 runs (34 atoms): 536 to 727 s each on 16 vCPUs (AMD EPYC, Intel Xeon).", "vibrations by B3LYP-D4 in C-PCM water, in PySCF, 5 runs (34 atoms): 995 to 1,182 s each on 32 vCPUs (AMD EPYC, Intel Xeon).", "search by a learned potential (OrbMol-v2) plus a model of solvation, 3 runs (12 to 22 atoms): 217 to 445 s each on 16 vCPUs (AMD EPYC, Intel Xeon).", "relaxation of the lowest candidates by B3LYP-D4 in C-PCM water, in PySCF, 2 runs (20 to 22 atoms): 279 to 413 s each on 8 vCPUs (AMD EPYC).", "vibrations by B3LYP-D4 in C-PCM water, in PySCF, 2 runs (20 to 22 atoms): 279 to 444 s each on 16 vCPUs (AMD EPYC).", "relaxation of the lowest candidates by B3LYP-D4 in C-PCM water, in PySCF, 3 runs (2 to 12 atoms): 12 to 105 s each on 4 vCPUs (AMD EPYC, Intel Xeon).", "vibrations by B3LYP-D4 in C-PCM water, in PySCF, 3 runs (2 to 12 atoms): 7 to 189 s each on 4 vCPUs (AMD EPYC).", "search by a learned potential (OrbMol-v2) plus a model of solvation, 2 runs (2 to 4 atoms): 11 to 14 s each on 4 vCPUs (AMD EPYC).", "def2-TZVPD single points in PySCF, in four functionals in SMD water, and in ωB97M-V also in C-PCM and a vacuum, 5 runs (34 atoms): 705 to 1,070 s each on 8 vCPUs (AMD EPYC, Intel Xeon).", "ωB97M-V/def2-QZVPPD single point in SMD water, in PySCF, 5 runs (34 atoms): 268 to 360 s each on 32 vCPUs (AMD EPYC).", "def2-TZVPD single points in PySCF, in four functionals in SMD water, and in ωB97M-V also in C-PCM and a vacuum, 5 runs (2 to 22 atoms): 11 to 417 s each on 4 vCPUs (AMD EPYC, Intel Xeon).", "ωB97M-V/def2-QZVPPD single point in SMD water, in PySCF (22 atoms): 180 s on 8 vCPUs (AMD EPYC).", "ωB97M-V/def2-QZVPPD single point in SMD water, in PySCF (12 atoms): 67 s on 4 vCPUs (AMD EPYC)."]}